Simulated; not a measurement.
{"series": "Pt(cyclo[CH2CH2CHCHCH2CHCHCH])(CH3)2* → Pt(CH3)2* + cyclo[CH2CH2CHCHCH2CHCHCH]*, on the clean faces of conductors", "what_changes": "the face", "about": "These values are gathered from the members' own records, and the series may have further members that aren't given here. A pair of members is compared in the methods that have both. The methods disagree on it if two put it in opposite orders, each by more than any stated margin, and it's otherwise too close to tell if one is within that margin. Signs are counted likewise. A percentage is null where the mean size is within the margin. Agreement between methods doesn't show that they're right.", "quantities": [{"quantity": "the reaction's energy, in eV", "methods_and_checks": ["Plane-wave PAW DFT. rev-vdW-DF2 made the structures and vibrations, from starts that learned potentials proposed, and r²SCAN+rVV10, optB88-vdW and RPBE are single points on those structures. optB88-vdW is close kin to rev-vdW-DF2, so their agreement shows little, and RPBE has no dispersion, so it binds large fragments too weakly. A star marks what is adsorbed. Each fragment is alone in its cell on a clean face, where a film that grows is crowded and rough. Energies are electronic, with no zero-point energy unless they say so. Against 9 binding energies of H, O and small molecules on Ru, Rh and Ir, derived from measurements, the mean absolute error was 0.33 eV (29% of the mean size) in rev-vdW-DF2, 0.49 (43%) in r²SCAN+rVV10, 0.33 (29%) in optB88-vdW and 0.29 (25%) in RPBE. In rev-vdW-DF2, all of them were too strong. RPBE's error is mostly that of NH₃ and two alkanes, which it binds too weakly or not at all. In rev-vdW-DF2, 7 differences between them of over 0.2 eV (0.61 on average) were 25% off, and 100% had the right sign. So rev-vdW-DF2 missed our pass mark (0.2 eV and 25%, with differences under 50% off and 85% right in sign). Trends between faces are barely tested. No measured case had a halogen, a precursor or a large ligand, or was on Mo or a compound. In all 26 whole reactions that were checked against tabulated enthalpies (of metal halides, carbonyls and RuO₄), all four methods put the way from the gaseous precursor to the film too far uphill, by a mean 1.6 to 1.9 eV a molecule (47% to 57% of the mean size). Their spread doesn't show this error, and how it's shared among the steps is unknown."], "members": [{"member": "Pt(111)", "note": "Pt(cyclo[CH2CH2CHCHCH2CHCHCH])(CH3)2* has a ring that lies on the slab, and holds its Pt by only one carbon, so it's well on the way to splitting.", "rev-vdW-DF2": -0.36, "r²SCAN+rVV10": -0.44, "optB88-vdW": -0.3, "RPBE": -0.49}, {"member": "PtSi(011)", "note": "Pt(CH3)2* has a pose 0.10 eV lower in rev-vdW-DF2 that counts as broken, though its Pt–C distance is only 2.73 Å, so its energy depends on where a bond is taken to end. cyclo[CH2CH2CHCHCH2CHCHCH]* moves an atom of the slab by 1.34 Å, so it doesn't simply lie on the face as that was cut.", "rev-vdW-DF2": -0.88, "r²SCAN+rVV10": -1.1, "optB88-vdW": -0.8, "RPBE": -0.89}], "agreement": {"margin": 0.05, "all methods but RPBE": {"on_each_member's_sign": {"agree": 2, "disagree": 0}, "on_each_pair's_order": {"agree": 1, "disagree": 0}}, "all methods": {"on_each_member's_sign": {"agree": 2, "disagree": 0}, "on_each_pair's_order": {"agree": 1, "disagree": 0}}, "r²SCAN+rVV10 against rev-vdW-DF2": {"on_each_member's_sign": {"agree": 2, "disagree": 0}, "on_each_pair's_order": {"agree": 1, "disagree": 0}, "mean_difference": -0.15, "mean_absolute_difference_as_percent_of_the_mean_size": 24.2, "mean_absolute_difference_in_changes_between_members_as_percent_of_their_mean_size": 26.9}, "optB88-vdW against rev-vdW-DF2": {"on_each_member's_sign": {"agree": 2, "disagree": 0}, "on_each_pair's_order": {"agree": 1, "disagree": 0}, "mean_difference": 0.07, "mean_absolute_difference_as_percent_of_the_mean_size": 11.3, "mean_absolute_difference_in_changes_between_members_as_percent_of_their_mean_size": 3.8}, "RPBE against rev-vdW-DF2": {"on_each_member's_sign": {"agree": 2, "disagree": 0}, "on_each_pair's_order": {"agree": 1, "disagree": 0}, "mean_difference": -0.07, "mean_absolute_difference_as_percent_of_the_mean_size": 11.3, "mean_absolute_difference_in_changes_between_members_as_percent_of_their_mean_size": 23.1}}}, {"quantity": "the barrier, as the rise from the reactants to the highest of them, the top and the products, in eV", "methods_and_checks": ["Plane-wave PAW DFT. rev-vdW-DF2 made the structures and vibrations, from starts that learned potentials proposed, and r²SCAN+rVV10, optB88-vdW and RPBE are single points on those structures. optB88-vdW is close kin to rev-vdW-DF2, so their agreement shows little, and RPBE has no dispersion, so it binds large fragments too weakly. A star marks what is adsorbed. Each fragment is alone in its cell on a clean face, where a film that grows is crowded and rough. Energies are electronic, with no zero-point energy unless they say so. Against 15 barriers of small molecules on Ru, Rh, Ir and NiAl, derived from measurements (three are those of functionals that match molecular beams, one of them RPBE), the mean absolute error was 0.41 eV (46% of the mean size) in rev-vdW-DF2, 0.50 (55%) in r²SCAN+rVV10, 0.35 (39%) in optB88-vdW and 0.16 (18%) in RPBE. On average rev-vdW-DF2 put the 7 from the gas 0.56 eV (77%) too low, the 5 splittings on the surface 0.29 eV (31%) too low and the 3 recombinations 0.28 eV (22%) too high. In rev-vdW-DF2, 29 differences between them of over 0.2 eV (0.87 on average) were 58% off, and 86% had the right sign. So rev-vdW-DF2 missed our pass mark (0.2 eV and 25%, with differences under 50% off and 85% right in sign). RPBE met it. Trends between faces are barely tested. No measured case had a halogen, a precursor or a large ligand, or was on Mo or a silicide. In all 26 whole reactions that were checked against tabulated enthalpies (of metal halides, carbonyls and RuO₄), all four methods put the way from the gaseous precursor to the film too far uphill, by a mean 1.6 to 1.9 eV a molecule (47% to 57% of the mean size). Their spread doesn't show this error, and how it's shared among the steps is unknown."], "members": [{"member": "Pt(111)", "note": "Pt(cyclo[CH2CH2CHCHCH2CHCHCH])(CH3)2* has a ring that lies on the slab, and holds its Pt by only one carbon, so it's well on the way to splitting.", "r²SCAN+rVV10": 0.72, "optB88-vdW": 0.54, "RPBE": 0.52}, {"member": "PtSi(011)", "note": "The saddle's mode hardly changes the reacting Pt–C distance, so it's mainly another motion, such as a turn, a slide or an approach to the slab. Pt(CH3)2* has a pose 0.10 eV lower in rev-vdW-DF2 that counts as broken, though its Pt–C distance is only 2.73 Å, so its energy depends on where a bond is taken to end. cyclo[CH2CH2CHCHCH2CHCHCH]* moves an atom of the slab by 1.34 Å, so it doesn't simply lie on the face as that was cut.", "rev-vdW-DF2": 1.04, "r²SCAN+rVV10": 1.14, "optB88-vdW": 0.96, "RPBE": 0.98}]}]}